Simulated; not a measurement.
{"formula": "YInGa2S6", "space_group": "C2/c", "property": "refractive index and optical absorption", "method": {"name": "r²SCAN by independent particles, moved to HSE06's gap, without excitons, local fields, phonons or spin–orbit coupling", "program": "dft", "known_error": "In our tests on 54 crystals with direct gaps over 1.2 eV, it missed the refractive index measured below the gap by 3% on average, while Abbe numbers were about a quarter too high, and absorption near the edge was often only half the measured."}, "notes": ["The onsets share the error of HSE06's gap. In our tests on 150 semiconductors to which it gave 1 to 4 eV, HSE06 missed the measured gap by 0.3 eV on average, and was up to about 1 eV too narrow in ionic ones.", "The remaining notes are on the crystal's structure and ground state.", "The gap in r²SCAN is typically 20 to 30% too narrow, by our tests."], "structure": {"cell": {"a": 12.234, "b": 11.621, "c": 6.551, "beta": 101.7}, "sites": [["Y", "4e", 0, 0.0978, 0.25], ["In", "4e", 0, 0.7166, 0.25], ["Ga", "8f", 0.1886, 0.4145, 0.2881], ["S", "8f", 0.1185, 0.0926, 0.6478], ["S", "8f", 0.1269, 0.2552, 0.1042], ["S", "8f", 0.1387, 0.4206, 0.608]], "relaxed_in": "r²SCAN", "starting_structure": "a calculated one from the Alexandria database"}, "values": {"refractive_index_at_long_wavelengths": 2.45, "electronic_permittivity": 5.99, "refractive_index_at_589_nm": 2.62, "refractive_index_at_589_nm_by_polarisation": {"along b": 2.58, "at 25° from a": 2.62, "at 37° from c": 2.66}, "birefringence_at_long_wavelengths": 0.053, "birefringence_at_589_nm": 0.076, "abbe_number": null, "onset_of_direct_absorption_at_1_per_μm_eV": 2.55, "onset_above_band_gap_eV": 0.2, "onset_of_direct_absorption_at_10_per_μm_eV": 3.41, "direct_absorption_at_589_nm_per_μm": 0, "efficiency_of_an_ideal_solar_cell_0.5_μm_thick_by_direct_absorption_percent": 11.3}, "ground_state": {"method": "r²SCAN", "program": "dft", "energy_above_hull_meV_per_atom": 51, "magnetic_order": "none"}, "notes_on_the_results": {"notes": ["Every transition is moved up by 0.55 eV, which makes the least direct gap 2.39 eV, as in HSE06. The band gap in HSE06 is 2.36 eV, and without phonons nothing is absorbed between the two.", "The transition across r²SCAN's least direct gap, at Γ, is allowed: its Kane energy 2|p|²/m is 1.20 eV, as a mean over polarisations.", "Some polarisation reaches 1 per μm at 2.42 eV, and at 2.80 eV all of them do, a spread of 0.38 eV. The first polarisation lies at 5° from a and the last along b, 90° apart.", "Up to 9 eV, the mean ε₂, smoothed by 0.1 eV, has a peak of 8.2 at 7.2 eV.", "The mean index rises by 0.1864 from 656 to 486 nm, for an Abbe number of 8.7, which doesn't count, since the crystal absorbs at or near those wavelengths.", "Sunlight (AM1.5G) offers 8.1 mA/cm² above the band gap of 2.36 eV, of which a film 500 nm thick on a mirror, with no reflection at its front, absorbs 6.0. With only the radiative loss of a perfect absorber with that gap, a film's efficiency would be 11.3%."]}, "run_times": {"this_property": ["HSE06 single point with band energies (20 atoms, 24 k-points, bands at 6 k-points): 32 s on 16 vCPUs (AMD EPYC).", "r²SCAN single point with independent-particle optics (20 atoms, 40 k-points, 20-point k-mesh for the optics, 181 bands, k·p interpolation between the k-points): 1.8 min on 4 vCPUs (AMD EPYC).", "r²SCAN single point with independent-particle optics (20 atoms, 40 k-points, 1 k-point for the optics, 44 empty bands): 25 s on 4 vCPUs (AMD EPYC).", "Together these used 18 vCPU-minutes."]}}